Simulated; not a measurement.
{"formula": "Ni3S2", "space_group": "R32", "property": "sound speeds, the Debye temperature, and rough estimates of the thermal conductivity", "method": {"name": "Christoffel's equation for sound, starting from the crystal as relaxed in rVV10", "program": "VASP 6.6.1", "run_in": "rVV10", "by_quantity": ["Debye temperature, longitudinal speed of sound, transverse speed of sound: rVV10, from the elastic constants"], "in_general": "The elastic constants, from strained cells in the ground state's own method, give the speeds and the Debye temperature. Cahill's model gives the conductivity of a glass, and Slack's formula a rough one for the crystal, with no scattering calculated and the anharmonicity guessed from Poisson's ratio. In our test on 51 measured crystals, with r²SCAN's elastic constants, Slack's was typically off by a factor of 2.6, either way. The ground state's own program gives the stresses. Our own scripts fit the elastic constants to them, and apply the published formulas."}, "structure": {"cell": {"a": 5.78, "c": 7.172}, "sites": [["Ni", "9d", 0.745, 0, 0], ["S", "6c", 0, 0, 0.2472]], "relaxed_in": "rVV10", "starting_structure": "a measured one from the Crystallography Open Database"}, "values": {"longitudinal_sound_speed_of_a_polycrystal_in_km/s": 5.76, "shear_sound_speed_of_a_polycrystal_in_km/s": 3.0, "Debye_mean_of_the_sound_speeds_in_km/s": 3.35, "highest_sound_speed_in_any_direction_in_km/s": 5.96, "lowest_sound_speed_in_any_direction_in_km/s": 2.8, "acoustic_impedance_of_a_polycrystal_in_MRayl": 33.2, "Debye_temperature_from_the_elastic_constants_in_K": 416, "least_lattice_thermal_conductivity_at_300_K_by_Cahill's_model_in_W/(m_K)": 0.99, "lattice_thermal_conductivity_at_300_K_by_Slack's_formula_in_W/(m_K)": null}, "notes_on_the_results": {"notes": ["Sound, from the elastic constants by VASP's rVV10: in a polycrystal 5.76 km/s lengthwise and 3.00 in shear, from a bulk modulus of 122 GPa, a shear modulus of 52.0 GPa and a density of 5.77 g/cm³. Its acoustic impedance is 33.2 MRayl.", "The three waves' speeds in km/s are 5.93, 2.96 and 2.80 along a; 5.96, 2.83 and 2.83 along c. Over all directions they range from 2.80 to 5.96.", "Debye temperature: 416 K, from a mean speed of 3.35 km/s, which is over the single crystal's directions and weights the slowest waves most.", "Cahill's model gives 0.99 W/(m K) at 300 K for the conductivity that its lattice would have as a glass, which is roughly the least that it could have.", "In rVV10 it is a metal, whose electrons carry and scatter heat, so Slack's estimate is left out."]}, "run_times": {"this_calculation": ["The learned potential PET-OMat, finite-difference Hessian to precondition DFT's relaxation, 4 runs (5 atoms): 8 to 10 s each on 4 vCPUs (Intel Xeon), summing to 34 s.", "VASP, rVV10 relaxation in a fixed cell for the elastic constants, 4 runs (5 atoms, 17×17×17 k-mesh, 3 steps): 21 to 28 min each on 16 vCPUs, summing to 1.7 h.", "Together these used 27 vCPU-hours."]}}